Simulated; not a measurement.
{"formula": "NiMnSc2O6", "space_group": "P2_1/c", "property": "band gap and magnetic moments under pressure", "method": {"name": "r²SCAN+U (U = 2.4 eV on Ni and 1.7 eV on Mn), from cells of slightly less and more volume with the shape and atoms relaxed, at 0 K", "program": "dft", "known_error": "In our tests of r²SCAN on nine mostly stiff crystals without moments, the gap's dE/d ln V was on average 1.0 eV from the measured one and its dE/dP 7 meV per GPa, though a soft crystal's error per GPa can be many times that, and those tests say nothing of a magnet's slopes."}, "notes": ["The remaining notes are on the crystal's structure and ground state.", "In our tests on oxides, the gap in r²SCAN with a U missed measured ones by 0.5 eV on average, and was about as often too wide as too narrow.", "r²SCAN+U can choose the wrong magnetic order, or give one to a crystal that really has none."], "values": {"gap_slope_with_pressure_meV_per_GPa": 14.9, "gap_slope_with_log_volume_eV": -2.9, "least_direct_gap_slope_with_log_volume_eV": -2.52, "log_moment_slope_with_log_volume": 0.21, "hydrostatic_bulk_modulus_GPa": 195}, "structure": {"cell": {"a": 4.997, "b": 5.346, "c": 8.85, "beta": 123.5}, "sites": [["Ni", "2a", 0, 0, 0], ["Mn", "2d", 0.5, 0, 0.5], ["Sc", "4e", 0.2184, 0.0749, 0.7458], ["O", "4e", 0.1305, 0.1824, 0.4359], ["O", "4e", 0.2486, 0.7024, 0.4241], ["O", "4e", 0.3997, 0.0597, 0.2608]], "relaxed_in": "r²SCAN+U (U = 2.4 eV on Ni and 1.7 eV on Mn)", "starting_structure": "a calculated one from the Materials Project"}, "ground_state": {"method": "r²SCAN+U", "program": "dft", "energy_above_hull_meV_per_atom": 22, "band_gap_eV": 2.14, "magnetic_order": "ferromagnetic"}, "notes_on_the_results": {"notes": ["With 2% less and more volume (steps of 0.02 in ln V), and the shape and atoms relaxed, in the same magnetic order, the pressure changes by +4.10 and −3.70 GPa, which is a bulk modulus of 195 GPa. Each 1% of volume changes a by 0.31%, b by 0.15% and c by 0.48%, and the angles too.", "The r²SCAN+U gap changes by +58 meV when squeezed and by −58 meV when stretched, so dE/d ln V is −2.90 eV and dE/dP is 14.9 meV per GPa.", "The least direct gap changes by +50 meV when squeezed and by −51 meV when stretched, so its dE/d ln V is −2.52 eV and its dE/dP is 12.9 meV per GPa.", "The integral of the spin density's size, which is 0.53 μB per atom, changes by −0.40% when squeezed and by +0.43% when stretched, so d ln m/d ln V is 0.21. The net moment doesn't change."]}, "run_times": {"this_property": ["r²SCAN+U relaxation in a fixed cell, 9 runs (20 atoms, 200 k-points, spin-polarised): from 19 s (1 step) to 68 s (4 steps) on 16 vCPUs (AMD EPYC), summing to 7.0 min.", "r²SCAN+U single point with band energies, 3 runs (20 atoms, 200 k-points, spin-polarised): from 27 s to 29 s (both of those: bands at 58 k-points) on 16 vCPUs (AMD EPYC), summing to 85 s.", "Together these used 2.2 vCPU-hours."]}}